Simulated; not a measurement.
{"material": "amorphous Co₇₄Zr₁₄Fe₁₂", "nominal_atomic_percent": {"Co": 74.0, "Fe": 12.0, "Zr": 14.0}, "how_its_cells_were_made": "The learned potential PET-OMat-S 1.0 cooled 4 melts of about 100 atoms (starting temperature 1800 to 2000 K) at 14 to 15 K/ps, with its pressure corrected to DFT's, to 45% of their starting temperature, and then to 300 K in a few ps. VASP, in r²SCAN at one k-point, with collinear spin from a ferromagnetic start, then relaxed each glass's atoms and volume at 0 K. So fast a quench leaves more disorder than a real glass has, and the composition may really crystallise or unmix.", "cell": "Number 2 of 4. One cell's values scatter about the glass's.", "atoms_in_the_cell": {"Co": 74, "Fe": 12, "Zr": 14}, "structure": {"method": "A learned potential's quench, relaxed in r²SCAN by VASP.", "cubic_cell_side_angstrom": 10.778, "positions_angstrom": {"Co": [[0.74, 1.83, 10.35], [0.48, 5.33, 2.57], [3.67, 6.27, 9.38], [2.36, 0.35, 3.22], [0.04, 3.24, 8.5], [9.5, 3.34, 2.66], [3.47, 9.21, 3.64], [10.7, 8.91, 5.34], [3.42, 3.8, 0.24], [6.91, 2.29, 9.39], [0.53, 3.71, 4.34], [1.88, 5.69, 0.55], [9.7, 0.24, 6.2], [4.24, 9.12, 6.03], [8.59, 2.53, 7.3], [1.99, 3.44, 6.83], [9.82, 9.58, 1.97], [8.63, 6.58, 7.9], [2.25, 7.89, 5.43], [9.67, 1.5, 1.3], [8.46, 9.19, 4.59], [7.58, 0.56, 5.35], [9.65, 7.53, 3.29], [6.26, 3.76, 7.56], [4.95, 5.65, 3.22], [5.42, 1.95, 0.46], [5.46, 5.12, 5.63], [2.28, 1.71, 8.29], [8.87, 8.86, 6.95], [6.11, 1.42, 7.35], [6.6, 2.79, 5.47], [0.25, 9.56, 7.83], [7.75, 4.96, 6.08], [10.64, 5.95, 9.11], [7.92, 10.4, 2.67], [1.52, 7.47, 9.5], [4.22, 2.66, 6.41], [7.24, 8.36, 8.77], [1.03, 8.93, 3.33], [10.04, 10.46, 10.47], [9.15, 7.0, 5.55], [3.99, 0.17, 7.6], [4.04, 1.89, 2.37], [6.14, 9.18, 4.04], [3.8, 8.3, 10.47], [8.38, 4.4, 8.8], [5.98, 7.43, 10.52], [2.62, 8.49, 7.71], [9.17, 2.15, 9.85], [7.12, 4.37, 3.61], [0.25, 7.41, 7.13], [0.01, 0.97, 8.26], [0.56, 6.57, 4.6], [4.01, 4.51, 7.84], [6.56, 5.94, 1.53], [0.97, 10.69, 1.39], [1.96, 4.28, 9.24], [4.12, 6.06, 0.99], [1.98, 5.96, 7.56], [8.76, 5.64, 1.95], [4.91, 8.41, 8.37], [3.01, 4.43, 2.52], [3.07, 1.58, 10.67], [5.36, 3.85, 1.82], [4.47, 2.35, 8.92], [7.6, 0.78, 0.38], [7.75, 3.56, 0.85], [3.56, 10.53, 1.22], [9.36, 5.18, 4.15], [8.2, 6.43, 10.36], [2.45, 2.33, 4.5], [2.32, 8.52, 1.34], [0.21, 2.2, 6.19], [6.17, 6.11, 8.2]], "Fe": [[4.72, 3.36, 4.08], [8.92, 2.86, 4.97], [4.88, 8.01, 2.06], [2.51, 6.86, 2.93], [6.25, 9.99, 6.9], [7.57, 8.08, 2.04], [4.56, 7.35, 4.55], [5.74, 10.36, 1.94], [7.18, 6.66, 3.87], [9.66, 8.31, 9.21], [4.1, 6.74, 6.92], [7.96, 9.28, 0.09]], "Zr": [[2.78, 5.12, 5.09], [7.06, 1.92, 2.84], [10.38, 0.66, 3.78], [4.81, 0.61, 4.76], [10.39, 4.84, 6.63], [10.26, 4.28, 0.16], [1.43, 2.57, 1.96], [1.92, 10.13, 9.74], [6.65, 7.56, 6.25], [8.27, 0.1, 8.49], [10.64, 7.47, 0.85], [1.88, 0.0, 6.08], [5.37, 10.51, 9.81], [5.82, 4.59, 10.11]]}}, "density": {"method": "The volume that VASP's r²SCAN gave after the learned potential's quench.", "known_error": "Against 31 measured amorphous metals it was 3% high on average, and its root-mean-square error in a change was 9%.", "g_per_cm3": 8.37}}